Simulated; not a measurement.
{"formula": "Na7U5Si4O24", "space_group": "P-1", "property": "magnetic ground state among collinear orders", "method": {"name": "r²SCAN+U (U = 1 eV on uranium)", "program": "dft", "known_error": "On oxides and halides of Ce and uranium we have tested it on only two measured magnets, which are too few to give its error."}, "notes": ["The moments are spins alone, and a site's is that within a sphere whose radius is about 0.4 of its atom's shortest bond.", "A label such as U1 counts that element's sites, in the structure's order.", "The values with spin–orbit coupling rest on a further run, with no atom moved and the spins started along c. All the others leave it out. A small change in an actinide's spin doesn't show that the coupling matters little.", "The moments on uranium are the spins alone, without the orbital moment, which opposes the spin and is usually as large or larger. The real moments on uranium, and their order, may be quite different, or they may vanish.", "In our tests on UO₂, CeO₂ and CeF₃, the gap in r²SCAN+U was about 1 to 3 eV too narrow (against the measured gaps in Chen and Kaltsoyannis, J. Phys. Chem. C 126, 11426, 2022; Lukens et al., Chemical Science, 2023; and Itoh et al., Journal of Luminescence, 2009).", "With spin–orbit coupling a gap in r²SCAN+U is usually too narrow, so it needn't be nearer the real one than the gap without."], "caution": "Some of these results are doubtful; see the notes after them.", "structure": {"cell": {"a": 6.837, "b": 6.971, "c": 11.849, "alpha": 95.43, "beta": 98.19, "gamma": 91.05}, "sites": [["Na", "1a", 0, 0, 0], ["Na", "2i", 0.2388, 0.4776, 0.0219], ["Na", "2i", 0.2367, 0.5032, 0.5576], ["Na", "2i", 0.2452, 0.011, 0.5503], ["U", "1d", 0.5, 0, 0], ["U", "2i", 0.0512, 0.71, 0.2699], ["U", "2i", 0.328, 0.2156, 0.2835], ["Si", "2i", 0.1504, 0.8062, 0.761], ["Si", "2i", 0.4947, 0.2804, 0.7697], ["O", "2i", -0.0014, 0.3796, 0.2485], ["O", "2i", 0.0077, 0.04, 0.2895], ["O", "2i", 0.0086, 0.7045, 0.1055], ["O", "2i", 0.0927, 0.7164, 0.4339], ["O", "2i", 0.2394, 0.8739, 0.8953], ["O", "2i", 0.2752, 0.2868, 0.7033], ["O", "2i", 0.3109, 0.1493, 0.1067], ["O", "2i", 0.3339, 0.7776, 0.6898], ["O", "2i", 0.3522, 0.2614, 0.444], ["O", "2i", 0.368, 0.5289, 0.2395], ["O", "2i", 0.3811, 0.894, 0.2865], ["O", "2i", 0.4937, 0.2563, 0.9071]], "relaxed_in": "r²SCAN+U (U = 1 eV on uranium)", "starting_structure": "a calculated one from the Materials Project"}, "values": {"magnetic_order": "ferrimagnetic", "kind_of_order_is_decided_in_this_method": false, "net_moment_μB_per_formula_unit": 1.0, "magnetisation_T": 0.021, "site_moments_μB": {"U1": 0.92, "U2": 0.79, "U3": -0.79, "O3": -0.04, "O4": -0.04, "O9": 0.05}, "with_spin_orbit": {"sizes_of_spin_moments_μB": {"U": {"from": 0.74, "to": 0.85}}, "net_spin_moment_μB_per_formula_unit": 0.94}, "without_it_on_the_same_k_points": {"sizes_of_spin_moments_μB": {"U": {"from": 0.79, "to": 0.92}}, "net_spin_moment_μB_per_formula_unit": 1.0}, "list_of_orders": [{"order": "the ground state's order (spins opposed in all of the U1–U3 pairs at 3.89 Å, all of the U2–U3 pairs at 3.97 Å, none of the U1–U2 pairs at 5.16 Å and all of the U2–U3 pairs at 6.20 Å)", "energy_meV_per_magnetic_atom": -2.7}, {"order": "spins opposed in all of the U1–U3 pairs at 3.89 Å, all of the U2–U3 pairs at 3.97 Å, none of the U1–U2 pairs at 5.16 Å and none of the U2–U3 pairs at 6.20 Å", "energy_meV_per_magnetic_atom": -2.7}, {"order": "spins opposed in all of the U1–U3 pairs at 3.89 Å, all of the U2–U3 pairs at 3.97 Å, all of the U1–U2 pairs at 5.16 Å and all of the U2–U3 pairs at 6.20 Å", "energy_meV_per_magnetic_atom": -2.7}, {"order": "parallel spins", "energy_meV_per_magnetic_atom": 0}]}, "ground_state": {"method": "r²SCAN+U", "program": "dft", "energy_above_hull_meV_per_atom": 0}, "notes_on_the_results": {"notes": ["By their coarse meshes of k-points, the list's energies can be several meV off.", "The magnetic order is undecided, since the lowest states are too close to rank with confidence. One of them has opposed spins and no net moment, and the values are for another. Spins are opposed in all of the U1–U3 pairs at 3.89 Å and in all of the U2–U3 pairs at 3.95 Å.", "This is the lowest state found from 39 collinear starts. The list's distances and energies, per U, are from rougher runs with fewer k-points, on the structure relaxed from parallel spins. With the full k-points, and relaxed only where that promised a gain, this state lies 2.7 meV per U below parallel spins. Relaxing this order promised next to no gain, so its structure is the one to which the parallel start relaxed. The list leaves out further states, from −2.7 up.", "The electrons with a U may settle in several states, and this is the lowest that a search found in this cell.", "The ground state's band edges weren't searched for again with spin–orbit coupling, so its gap with that may be too wide."]}}